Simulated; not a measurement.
{"formula": "La2RuAuIn", "space_group": "P2_1/m", "property": "relaxed structure and formation energy", "method": {"name": "r²SCAN", "program": "dft", "known_error": "On alloys and other crystals with few anions or none in our tests, it missed measured formation enthalpies by 0.05 eV per atom and volumes by 1.5% on average. Its competing phases and elements may have used any of our builds. Put on one zero, their energies agreed within 0.13 meV per atom in nine of ten, but about one magnetic run in fifty ended in another state."}, "notes": ["A learned potential took the relaxation's first steps, and DFT finished it. No distortion of lower symmetry was looked for, except any that an order of spins or orbitals brings, so the crystal may be unstable against one.", "The values with spin–orbit coupling rest on a further run, with no atom moved. All the others leave it out.", "The hull is built from a list of measured and predicted phases of these elements, in the same method. Most of those were relaxed by a learned potential and then loosely by DFT, which in a few left the potential's cell as it was.", "In our tests the cohesive energies of 22 transition metals missed by 0.4 eV per atom on average, and a compound carries its elements' errors in proportion.", "The states at the Fermi level are averaged over about 0.1 eV.", "A label such as La1 counts that element's sites, in the structure's order.", "The formation energy is relative to double hcp La, hcp Ru, fcc Au and tetragonal In.", "Our list of phases has no other structure of this formula, so none was compared."], "structure": {"cell": {"a": 7.962, "b": 4.134, "c": 8.288, "beta": 109.49}, "sites": [["La", "2e", 0.0385, 0.25, 0.2382], ["La", "2e", 0.6472, 0.25, 0.3801], ["Ru", "2e", 0.1119, 0.25, 0.63], ["Au", "2e", 0.6709, 0.25, 0.7917], ["In", "2e", 0.3369, 0.25, 0.958]], "relaxed_in": "r²SCAN", "before_relaxation": {"source": "a calculated one from the Alexandria database", "space_group": "P2_1/m", "cell": {"a": 7.988, "b": 4.173, "c": 8.287, "beta": 109.87}, "sites": [["La", "2e", 0.038, 0.25, 0.2358], ["La", "2e", 0.6466, 0.25, 0.3812], ["Ru", "2e", 0.1105, 0.25, 0.6251], ["Au", "2e", 0.6732, 0.25, 0.7913], ["In", "2e", 0.3363, 0.25, 0.9564]]}}, "values": {"formation_energy_eV_per_atom": -0.612, "energy_above_hull_meV_per_atom": 41, "cohesive_energy_eV_per_atom": 4.61, "band_gap_eV": 0.0, "states_at_fermi_level_per_eV_per_atom": 0.54, "unenhanced_sommerfeld_coefficient_mJ_per_K2_per_mol_of_atoms": 1.28, "density_g_per_cm3": 8.92, "volume_Å3_per_atom": 25.72, "magnetic_order": "none", "formation_energy_with_spin_orbit_eV_per_atom": -0.616, "band_gap_with_spin_orbit_eV": 0.0, "states_at_fermi_level_with_spin_orbit_per_eV_per_atom": 0.55, "dimensions_of_bonding": 3, "is_polar": false, "nearest_neighbours_Å": {"Ru–In": 2.71, "La–Ru": 2.79, "Au–In": 2.94}, "neighbours": {"La1": "3 Ru (2 at 2.79 and 1 at 3.10 Å), 2 Au at 3.17 Å, 3 In (2 at 3.55 and 1 at 3.84 Å) and 3 La (1 at 3.68 and 2 at 3.91 Å) [1 more Au at 3.88 Å]", "La2": "3 Ru (2 at 2.84 and 1 at 3.59 Å, the nearest two 93° apart), 3 Au (2 at 3.21 and 1 at 3.35 Å), 3 In (2 at 3.52 and 1 at 3.55 Å) and 3 La (1 at 3.68 and 2 at 3.91 Å)", "Ru": "1 In at 2.71 Å, 6 La (5 at 2.79 to 3.10 and 1 at 3.59 Å) and 2 Ru at 3.09 Å", "Au": "3 In (2 at 2.94 and 1 at 3.38 Å) and 5 La (2 at 3.17, 2 at 3.21 and 1 at 3.35 Å)", "In": "1 Ru at 2.71 Å, 3 Au (2 at 2.94 and 1 at 3.38 Å), 2 In at 3.21 Å and 5 La (2 at 3.52 and 3 at 3.55 Å)"}, "lowest_mixture_of_other_formulas": [{"formula": "La2Au2In", "space_group": "P4/mbm", "share_of_atoms": 0.5, "formation_energy_eV_per_atom": -0.899, "structure_is_by_analogy": true}, {"formula": "La5Ru3In2", "space_group": "I2_13", "share_of_atoms": 0.333, "formation_energy_eV_per_atom": -0.464, "structure_is_by_analogy": true}, {"formula": "La3Ru2In3", "space_group": "C2/m", "share_of_atoms": 0.089, "formation_energy_eV_per_atom": -0.547, "structure_is_by_analogy": true}, {"formula": "Ru", "share_of_atoms": 0.078}], "energy_above_that_mixture_meV_per_atom": 41}, "notes_on_the_results": {"notes": ["No lower state came from starting with parallel or opposed spins."]}, "run_times": {"relaxation_and_ground_state": ["The learned potential PET-MAD, first guess at the structure, which DFT may not use (10 atoms): 16 s on 4 vCPUs (AMD EPYC).", "r²SCAN single point, 3 runs (10 atoms): from 17 s (140 k-points, light settings) to 19 s (144 k-points, light settings) on 4 vCPUs (AMD EPYC), summing to 55 s.", "r²SCAN single point, 9 runs: from 11 s (10 atoms, 140 k-points, spin-polarised, light settings) to 37 s (20 atoms, 72 k-points, spin-polarised, light settings) on 16 vCPUs (AMD EPYC), summing to 3.1 min.", "r²SCAN relaxation (10 atoms, 144 k-points, 6 steps): 19 s on 16 vCPUs (AMD EPYC).", "r²SCAN single point with band energies (10 atoms, 180 k-points, bands at 261 k-points): 21 s on 16 vCPUs (AMD EPYC).", "r²SCAN single point with density of states (10 atoms, 72 k-points, 576-point k-mesh for the density of states): 17 s on 16 vCPUs (AMD EPYC).", "r²SCAN+SOC single point with density of states (10 atoms, 72 k-points, 576-point k-mesh for the density of states): 50 s on 16 vCPUs (AMD EPYC).", "Together these used 83 vCPU-minutes."]}}